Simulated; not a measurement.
{"formula": "V5As4", "space_group": "I4/m", "property": "surface energy and work function", "of": {"face": "(1 1 0)", "termination": "As, with V at 0.16 Å beneath it as cut"}, "method": {"name": "r²SCAN on a slab", "program": "dft"}, "notes": ["The cut breaks 9.4 V–As (2.48 Å) and 9.4 V–V (3.05 Å) bonds per nm², for the two new faces together.", "The slab is bare and stoichiometric. A learned potential (PET-OMat) chose its cut and starting positions, from which r²SCAN relaxed it."], "caution": "Some of these results are doubtful; see the notes after them.", "structure": {"cell": {"a": 9.282, "c": 3.242}, "sites": [["V", "2a", 0, 0, 0], ["V", "8h", 0.3078, 0.3763, 0], ["As", "8h", 0.0585, 0.2814, 0]], "relaxed_in": "r²SCAN", "starting_structure": "a calculated one from the Open Quantum Materials Database", "slab": {"atoms": 18, "thickness_A": 13.1, "surface_cell": {"a": 3.24, "b": 6.76, "gamma": 76.1}}}, "values": {"surface_energy_J_per_m2": null, "work_function_eV": null}, "ground_state": {"method": "r²SCAN", "program": "dft", "energy_above_hull_meV_per_atom": 36, "magnetic_order": "antiferromagnetic", "kind_of_order_is_decided_in_this_method": false}, "notes_on_the_results": {"notes": ["The slab, or the cell that it's set against, may not have kept the crystal's state of spins and orbitals. So its figures are unreliable, and none is given as a value.", "The remaining notes are on the crystal's structure and ground state.", "The magnetic order is undecided, since the lowest states are too close to rank with confidence. DFT often gives a metal weak moments that the real one lacks, so this one's may not be real."], "on_the_method": {"known_error": "None applies, since it gives no value."}}, "run_times": {"this_property": ["The learned potential PET-OMat, first guess at the structure, which DFT may not use (9 atoms): 7 s on 4 vCPUs (AMD EPYC).", "The learned potential PET-OMat, screening and relaxations of candidate slabs, 3 runs (at most 96 atoms): from 36 s (1 face) to 3.4 min (14 faces) on 16 vCPUs, summing to 4.9 min.", "r²SCAN relaxation in a fixed cell, 3 runs (spin-polarised, cell with vacuum): from 3.9 min (18 atoms, 72 k-points, 5 steps) to 16 min (36 atoms, 36 k-points, 8 steps) on 16 vCPUs (Intel Xeon), summing to 27 min.", "r²SCAN single point, 6 runs (spin-polarised): from 2.3 min (9 atoms, 1,360 k-points) to 8.6 min (36 atoms, 68 k-points, cell with vacuum) on 16 vCPUs (Intel Xeon), summing to 24 min.", "Together these used 15 vCPU-hours.", "These runs were for 3 cuts of its faces together."]}}